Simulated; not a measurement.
{"formula": "LaFe3Ga2", "space_group": "P6/mmm", "property": "electric field gradients and quadrupole couplings", "method": {"name": "r²SCAN", "program": "dft", "known_error": "In our tests on 74 crystals, none a known magnet or with a U, 83 quadrupole couplings lay typically 10% from the measured ones, but small ones can be far off, and in four salts with nearly degenerate d orbitals Fe's Mössbauer splittings were mostly 1.6 to 3 times too large."}, "notes": ["The gradients are for atoms at rest. Vzz is the tensor's principal value of largest size. A coupling is the size of eQVzz/h, for the isotope's tabulated quadrupole moment Q (Stone, IAEA, INDC(NDS)-0833, 2021). A site's number counts its element's sites in the structure's order.", "The gradients are those of the magnetic state, whose order, uneven filling of the orbitals or slight distortion can give a site a gradient or an asymmetry that the structure's symmetry forbids. Where it makes a site's atoms differ, the largest is given. An NQR line leaves out the hyperfine field of that order, which would split it.", "The remaining notes are on the crystal's structure and ground state.", "r²SCAN puts the magnetic metals Cr, Fe and Co too low in energy beside many of their compounds, so one that has been made can seem unstable, most of all where that element is among its competing phases.", "r²SCAN can give a metal moments that are too large, or that the real one lacks, and can choose the wrong order."], "structure": {"cell": {"a": 9.058, "c": 4.179}, "sites": [["La", "1a", 0, 0, 0], ["La", "2d", "1/3", "2/3", 0.5], ["Fe", "3f", 0.5, 0, 0], ["Fe", "6l", 0.1777, 0.3554, 0], ["Ga", "6k", 0.3104, 0, 0.5]], "relaxed_in": "r²SCAN", "starting_structure": "a guess, made by putting other elements into a known structure and scaling its cell"}, "values": {"sites": {"La1": {"Vzz_1e21_V_per_m2": -13.6, "asymmetry": 0.0, "isotope": "139La", "quadrupole_coupling_size_MHz": 67.6, "highest_NQR_line_MHz": 14.5}, "La2": {"Vzz_1e21_V_per_m2": 1.03, "asymmetry": 0.0, "isotope": "139La", "quadrupole_coupling_size_MHz": 5.14, "highest_NQR_line_MHz": 1.1}, "Fe1": {"Vzz_1e21_V_per_m2": -5.58, "asymmetry": 0.58}, "Fe2": {"Vzz_1e21_V_per_m2": 6.26, "asymmetry": 0.41}, "Ga": {"Vzz_1e21_V_per_m2": -8.58, "asymmetry": 0.64, "Vzz_axis": "along c", "isotope": "69Ga", "quadrupole_coupling_size_MHz": 35.5, "highest_NQR_line_MHz": 18.9}}}, "ground_state": {"method": "r²SCAN", "program": "dft", "energy_above_hull_meV_per_atom": 258, "magnetic_order": "antiferromagnetic"}, "notes_on_the_results": {"notes": ["By Löwdin's projections, Ga's p orbital along the axis of Vzz holds 1.02 electrons, and the two across it 0.77 each on average. These counts move charge from anions to cations, so they compare only between sites with like neighbours, and to about 0.03 electron. In our tests such counts followed large changes of a gradient, but not always those of about 10%.", "At La1, La2, Fe1 and Fe2, a coarser mesh of k-points may change the gradient by up to a quarter, or by 0.04 × 10²¹ V/m² where it is small."]}, "run_times": {"this_property": ["r²SCAN single point with electric field gradients, 2 runs (36 atoms, spin-polarised): 48 s (5×5×5 k-mesh) and 97 s (6×6×6 k-mesh) on 16 vCPUs (Intel Xeon).", "r²SCAN single point (36 atoms, 6×6×6 k-mesh, spin-polarised): 3.3 min on 16 vCPUs (Intel Xeon).", "Together these used 92 vCPU-minutes."]}}